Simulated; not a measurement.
{"material": "amorphous Sn₃₅Zn₃₅In₃₀ oxide", "family": "amorphous oxide semiconductors", "design": {"base": "Zn", "second": "Sn", "second_percent": 35, "third": "In", "third_percent": 30, "fourth": null, "fourth_percent": 0}, "nominal_atomic_percent": {"In": 12.0, "O": 60.0, "Sn": 14.0, "Zn": 14.0}, "method": "One cell of this glass, which learned potentials quenched from the melt and DFT then relaxed. One cell's values scatter about the glass's. Springs kept the hot anions from pairing. So fast a quench leaves more disorder than a real glass has, and the composition may really crystallise or unmix. VASP then calculated the cells in r²SCAN+rVV10 at one k-point, without spin. A cell counts as relaxed if no force is over 0.15 eV/Å. A learned potential proposes how the ions follow a strain or a field, and directions in which it slides are pinned. That can leave one cell's modulus a fifth too high. The moduli are Voigt's averages, an upper bound. Neighbours are counted within 1.32 times the cation's usual distance to its three nearest anions, and their means are over the cations. The mean bond length averages each kind of bond's median. The formation energy is from the elements' crystals and molecules, whose runs had their own cutoff and k-meshes, with no correction. The electrons' responses are plain r²SCAN's. ε∞ is from our DFT code, by perturbation theory on a 3×3×3 mesh, with the cells as VASP had relaxed them. The ions' part of κ is VASP's, with Born charges from a finite field at one k-point. The spectrum is VASP's, of independent electrons on a 3×3×3 mesh, with the empty bands raised by HSE06's shift. Tauc's line is fitted where α is 30,000 to 200,000 per cm, and no gap is given where it ends well below the cells' lowest transitions. The index is at 633 nm, from our DFT code's ε∞, with that spectrum's dispersion.", "check_against_measurements": {"summary": "Against measurements on dense films and bulk glasses of oxides and oxynitrides, this method's mean error, and its root-mean-square error in a change, were: density 1% low and 5% (45 cases); Young's modulus 18% low and 21% (29 cases); index 1% high and 3% (34 cases); dielectric constant κ 3% low and 37% (76 cases); Tauc gap 13% low and 23% (31 cases, and 1 with no value). Over amorphous materials of all sorts, they were 1% high and 2% for 50 bond lengths, and 1% high and 13% for 53 coordination numbers. No formation energy or thermal conductivity was compared. Those cases had ε∞ from VASP's finite field at one k-point, so the index and κ with our DFT code's ε∞ haven't been compared with measurements.", "properties": {"density": {"bar": "met", "least_change_taken_as_resolved": "12%"}, "Young's modulus": {"bar": "missed, with an error in a change of 21% (23% among films), against a bar of 11% and 64% for predicting no change", "least_change_taken_as_resolved": "26%"}, "refractive index": {"bar": "missed, with an error in a change of 4.1% among films, against a bar of 3.5% and 19% for predicting no change", "least_change_taken_as_resolved": "7%"}, "dielectric constant κ": {"bar": "missed, with an error in a change of 37% (45% among films), against a bar of 15% and 90% for predicting no change", "least_change_taken_as_resolved": "57%"}, "mean bond length": {"bar": "missed, with an error in a change of 2.7% among films, against a bar of 2% and 22% for predicting no change", "least_change_taken_as_resolved": "4%"}, "mean coordination number": {"bar": "missed, with an error in a change of 13% (15% among films), against a bar of 10% and 69% for predicting no change", "least_change_taken_as_resolved": "17%"}}}, "atoms_in_the_cell": {"In": 12, "O": 60, "Sn": 14, "Zn": 14}, "density_g_per_cm3": 6.367, "youngs_modulus_gpa": 86.119, "mean_coordination": 5.175, "mean_bond_length_angstrom": 2.067, "formation_energy_ev_per_atom": -1.711, "static_dielectric_constant": 15.542, "refractive_index": 2.135, "bulk_modulus_gpa": 84.221, "shear_modulus_gpa": 32.386, "electronic_dielectric_constant": 4.307, "hse06_gap_between_levels_at_gamma_ev": 2.411, "failures": [], "structure_from_the_learned_potential": {"cubic_cell_side_angstrom": 10.934, "positions_angstrom": {"In": [[9.419, 0.337, 4.068], [7.615, 3.165, 4.148], [0.166, 3.338, 4.054], [7.761, 5.818, 7.234], [5.474, 8.671, 1.699], [0.923, 10.53, 9.179], [4.197, 4.854, 2.429], [7.642, 8.063, 10.213], [1.866, 2.418, 1.108], [3.394, 7.989, 10.1], [1.693, 7.34, 2.17], [0.435, 5.128, 7.274]], "O": [[0.273, 1.062, 10.536], [4.666, 3.715, 8.635], [10.915, 0.907, 2.495], [2.891, 0.521, 9.636], [0.776, 5.309, 4.788], [8.515, 10.835, 10.84], [10.54, 6.708, 2.497], [8.347, 1.628, 2.462], [10.304, 9.379, 7.99], [0.391, 10.499, 4.818], [5.897, 1.376, 3.568], [7.073, 9.553, 8.71], [1.92, 2.386, 4.732], [7.17, 4.406, 8.935], [3.485, 8.861, 1.046], [2.885, 1.859, 7.215], [7.818, 1.665, 8.199], [2.375, 7.867, 4.04], [9.309, 4.462, 3.589], [7.235, 8.044, 6.335], [8.726, 9.656, 2.939], [7.397, 7.871, 1.389], [1.799, 3.355, 10.178], [4.231, 9.162, 8.612], [0.708, 9.123, 1.878], [7.886, 6.708, 3.881], [1.376, 8.578, 9.781], [9.386, 2.965, 10.843], [2.503, 4.821, 6.9], [6.373, 4.265, 2.945], [3.61, 4.932, 4.511], [9.538, 5.511, 6.308], [7.489, 3.726, 6.317], [5.8, 6.343, 7.731], [1.869, 10.354, 7.233], [3.625, 2.943, 2.096], [9.725, 8.166, 5.134], [6.627, 2.038, 0.052], [7.962, 10.49, 5.505], [0.432, 3.561, 1.992], [2.657, 0.585, 1.711], [5.809, 4.819, 0.392], [5.146, 2.53, 5.915], [8.402, 5.294, 0.878], [8.692, 7.114, 8.608], [5.611, 7.413, 10.254], [10.758, 3.15, 7.709], [0.309, 5.762, 9.323], [5.342, 1.072, 8.589], [4.999, 10.193, 6.336], [9.652, 8.212, 10.81], [5.719, 10.568, 0.54], [4.092, 7.658, 5.984], [3.326, 6.076, 9.427], [2.53, 5.756, 1.254], [1.108, 7.202, 6.768], [5.859, 9.264, 3.762], [9.491, 2.19, 5.04], [5.14, 6.709, 2.479], [3.087, 10.789, 4.22]], "Sn": [[5.229, 5.5, 9.493], [7.525, 3.782, 10.815], [3.771, 0.035, 7.794], [7.771, 8.662, 4.423], [9.897, 6.269, 4.449], [10.597, 7.649, 9.175], [1.453, 10.497, 3.02], [2.548, 6.431, 5.505], [6.187, 2.796, 7.648], [9.619, 1.196, 0.914], [3.348, 3.368, 5.825], [7.0, 6.012, 2.174], [6.937, 0.426, 9.716], [5.469, 8.31, 7.283]], "Zn": [[8.462, 9.435, 7.274], [3.121, 2.618, 9.022], [3.76, 10.755, 0.303], [6.082, 0.153, 5.006], [1.712, 0.729, 5.778], [3.971, 1.406, 3.205], [1.873, 5.288, 10.417], [0.368, 8.921, 6.176], [3.996, 9.043, 4.612], [10.874, 2.84, 9.551], [6.564, 1.024, 1.785], [9.105, 2.609, 6.951], [10.089, 4.917, 1.688], [9.702, 8.464, 1.767]]}}, "structure_relaxed_by_dft": {"cubic_cell_side_angstrom": 10.863, "positions_angstrom": {"In": [[9.381, 0.363, 4.084], [7.606, 3.139, 4.086], [0.204, 3.333, 3.928], [7.718, 5.758, 7.134], [5.428, 8.621, 1.728], [0.886, 10.447, 9.163], [4.195, 4.824, 2.334], [7.593, 7.911, 10.162], [1.844, 2.35, 1.056], [3.357, 7.875, 10.075], [1.673, 7.362, 2.127], [0.442, 5.05, 7.242]], "O": [[0.284, 1.073, 10.514], [4.597, 3.689, 8.424], [0.036, 0.998, 2.533], [2.843, 0.523, 9.589], [0.825, 5.311, 4.664], [8.481, 10.755, 10.811], [10.458, 6.715, 2.434], [8.304, 1.643, 2.474], [10.217, 9.336, 7.96], [0.389, 10.452, 4.824], [5.871, 1.405, 3.532], [7.017, 9.441, 8.689], [1.932, 2.385, 4.654], [7.105, 4.309, 8.879], [3.435, 8.78, 1.078], [2.849, 1.822, 7.131], [7.796, 1.568, 8.131], [2.342, 7.852, 4.022], [9.255, 4.467, 3.496], [7.204, 8.014, 6.317], [8.656, 9.655, 2.934], [7.364, 7.858, 1.419], [1.788, 3.333, 10.086], [4.189, 9.083, 8.608], [0.67, 9.145, 1.855], [7.831, 6.68, 3.936], [1.357, 8.492, 9.744], [9.277, 2.965, 10.802], [2.483, 4.756, 6.821], [6.377, 4.215, 2.846], [3.674, 4.894, 4.474], [9.508, 5.438, 6.228], [7.431, 3.678, 6.251], [5.772, 6.284, 7.659], [1.824, 10.254, 7.213], [3.567, 2.937, 2.06], [9.691, 8.143, 5.09], [6.565, 1.979, 0.073], [7.906, 10.489, 5.51], [0.447, 3.603, 1.868], [2.671, 0.555, 1.71], [5.608, 4.683, 0.344], [5.142, 2.365, 5.874], [8.277, 5.335, 0.798], [8.637, 6.977, 8.558], [5.569, 7.294, 10.204], [10.718, 3.073, 7.667], [0.26, 5.662, 9.291], [5.296, 1.046, 8.569], [4.973, 10.122, 6.333], [9.595, 8.144, 10.718], [5.686, 10.452, 0.535], [4.065, 7.603, 5.968], [3.263, 6.009, 9.282], [2.561, 5.809, 1.2], [1.089, 7.13, 6.761], [5.821, 9.238, 3.76], [9.486, 2.222, 5.002], [5.128, 6.671, 2.502], [3.087, 10.752, 4.243]], "Sn": [[5.158, 5.418, 9.38], [7.396, 3.751, 10.793], [3.72, 0.008, 7.764], [7.716, 8.655, 4.427], [9.87, 6.255, 4.396], [10.529, 7.567, 9.078], [1.469, 10.451, 3.044], [2.544, 6.376, 5.457], [6.173, 2.721, 7.602], [9.568, 1.209, 0.943], [3.379, 3.324, 5.758], [7.001, 6.013, 2.233], [6.89, 0.375, 9.681], [5.442, 8.256, 7.273]], "Zn": [[8.395, 9.466, 7.243], [3.083, 2.604, 8.929], [3.736, 10.656, 0.288], [5.999, 0.277, 5.055], [1.661, 0.773, 5.787], [3.949, 1.422, 3.18], [1.843, 5.245, 10.366], [0.403, 8.88, 6.162], [3.982, 9.006, 4.609], [10.764, 2.884, 9.528], [6.538, 0.949, 1.796], [9.067, 2.559, 6.902], [10.005, 4.944, 1.581], [9.61, 8.478, 1.728]]}}, "run_times": ["r²SCAN response to a field in our DFT code, 4 runs (100 atoms): 30 to 35 s each on one H100."]}